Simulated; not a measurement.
{"formula": "LiBr", "space_group": "Fm-3m", "property": "relaxed structure and ground state", "method": {"name": "AM05", "program": "VASP 6.6.1", "in_general": "The crystal is relaxed with density functional theory in VASP, a plane-wave PAW code, using AM05, a GGA functional, with spin. DFT starts from a learned potential's guess (PET-MAD or PET-OMat) where that lies near the starting structure, and from the starting structure too where the guess goes far. A few collinear magnetic orders are tried wherever a moment survives, and the relaxation keeps the starting symmetry unless such an order lowers it. All this is at 0 K, for perfectly ordered crystals, without zero-point energy, spin–orbit coupling, a Hubbard U or long-range dispersion forces. VASP gives the energies, forces and stresses, and our own optimiser moves the atoms and the cell, with the stress corrected for the finite cutoff."}, "values": {"volume_Å3_per_atom": 20.49, "density_g_per_cm3": 3.52, "formation_energy_eV_per_atom": -1.511, "band_gap_eV": 4.96, "least_direct_gap_eV": 4.96, "magnetic_order": "none"}, "structure": {"cell": {"a": 5.473}, "sites": [["Li", "4a", 0, 0, 0], ["Br", "4b", 0.5, 0.5, 0.5]], "relaxed_in": "AM05", "starting_structure": "a measured one from the Crystallography Open Database", "before_relaxation": {"space_group": "Fm-3m", "cell": {"a": 5.501}, "sites": [["Li", "4a", 0, 0, 0], ["Br", "4b", 0.5, 0.5, 0.5]]}}, "measured": ["Measured at an unlisted temperature: a = 5.501 Å (Wyckoff, Crystal Structures, volume 1, 1963; COD 9008664). The relaxed volume is 1.5% smaller."], "notes_on_the_results": {"notes": ["Relaxed LiBr: space group Fm-3m, 2 atoms in the primitive cell, 20.49 Å³ per atom, 3.52 g/cm³", "Neighbours: Li has 6 Br at 2.74 Å [LiBr₆ octahedron]. Br has 6 Li at 2.74 Å. The shortest Li–Li distance is 3.87 Å.", "Formation energy: −1.511 eV per atom, from bcc Li (space group Im-3m) and solid Br₂ (space group Cmce).", "Magnetism: no moments survive from a start with parallel spins.", "Band gap (AM05): 4.96 eV, direct, at Γ. The valence bands are as high at a point near k = (0.18, 0.18, 0), to within 0.01 eV. Here k is in the reciprocal axes of the conventional cell."]}, "run_times": {"this_calculation": ["VASP, AM05 single point, 2 runs (2 atoms): 6 s (5×5×5 k-mesh, spin-polarised, light settings) and 6 s (8×8×8 k-mesh) on 16 vCPUs (AMD EPYC).", "The learned potential PET-OMat, finite-difference Hessian to precondition DFT's relaxation (2 atoms): 10 s on 4 vCPUs (AMD EPYC).", "VASP, AM05 relaxation (2 atoms, 5×5×5 k-mesh, 3 steps): 12 s on 16 vCPUs (AMD EPYC).", "VASP, AM05 single point with band energies (2 atoms, 6×6×6 k-mesh, bands at 77 k-points): 13 s on 16 vCPUs (AMD EPYC).", "Together these used 11 vCPU-minutes."]}}